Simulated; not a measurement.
{"formula": "Ga4Te3", "space_group": "Pnnm", "property": "electric field gradients and quadrupole couplings", "method": {"name": "r²SCAN+rVV10", "program": "dft", "known_error": "In our tests on 74 crystals, 83 quadrupole couplings of various elements lay typically 10% from the measured ones, and within 25% four times in five, though small ones can be far off."}, "notes": ["The gradients are for atoms at rest. Vzz is the tensor's principal value of largest size. A coupling is the size of eQVzz/h, for the isotope's tabulated quadrupole moment Q (Stone, IAEA, INDC(NDS)-0833, 2021). A site's number counts its element's sites in the structure's order.", "Spin–orbit coupling is left out, which can move the gradients at and beside Te. In our tests it moved some heavy elements' by next to nothing, and Bi's in Bi₂Se₃ by over half."], "caution": "Some of these results are doubtful; see the notes after them.", "values": {"sites": {"Ga1": {"Vzz_1e21_V_per_m2": -16.4, "asymmetry": 0.05, "Vzz_axis": "towards a neighbouring Ga", "isotope": "69Ga", "quadrupole_coupling_size_MHz": 67.8, "highest_NQR_line_MHz": 33.9}, "Ga2": {"Vzz_1e21_V_per_m2": -5.7, "asymmetry": 0.07, "Vzz_axis": "towards a neighbouring Te", "isotope": "69Ga", "quadrupole_coupling_size_MHz": 23.6, "highest_NQR_line_MHz": 11.8}, "Ga3": {"Vzz_1e21_V_per_m2": -6.86, "asymmetry": 0.31, "Vzz_axis": "towards a neighbouring Ga", "isotope": "69Ga", "quadrupole_coupling_size_MHz": 28.4, "highest_NQR_line_MHz": 14.4}, "Ga4": {"Vzz_1e21_V_per_m2": -8.31, "asymmetry": 0.0, "Vzz_axis": "towards a neighbouring Ga", "isotope": "69Ga", "quadrupole_coupling_size_MHz": 34.4, "highest_NQR_line_MHz": 17.2}, "Te1": {"Vzz_1e21_V_per_m2": -21.1, "asymmetry": 0.92}, "Te2": {"Vzz_1e21_V_per_m2": -13.8, "asymmetry": 0.45}, "Te3": {"Vzz_1e21_V_per_m2": 13.0, "asymmetry": 0.89}}}, "structure": {"cell": {"a": 11.949, "b": 14.713, "c": 4.203}, "sites": [["Ga", "4g", 0.0338, 0.1909, 0], ["Ga", "4g", 0.112, 0.4331, 0], ["Ga", "4g", 0.1454, 0.0508, 0], ["Ga", "4g", 0.1428, 0.7193, 0], ["Te", "4g", 0.3564, 0.4383, 0], ["Te", "4g", 0.3623, 0.1027, 0], ["Te", "4g", 0.3535, 0.7794, 0]], "relaxed_in": "r²SCAN+rVV10", "starting_structure": "a guess, made by putting other elements into another crystal's structure, and relaxing or resizing it with learned potentials"}, "ground_state": {"method": "r²SCAN+rVV10", "program": "dft", "energy_above_hull_meV_per_atom": 85, "magnetic_order": "none"}, "notes_on_the_results": {"notes": ["By Löwdin's projections, Ga1's p orbital along the axis of Vzz holds 0.86 electrons, and the two across it 0.53 each on average; Ga3's p orbital along the axis of Vzz holds 0.73 electrons, and the two across it 0.58 each on average; Ga4's p orbital along the axis of Vzz holds 0.75 electrons, and the two across it 0.57 each on average. These counts move charge from anions to cations, so they compare only between sites with like neighbours, and to about 0.03 electron. In our tests such counts followed large changes of a gradient, but not always those of about 10%.", "Where the asymmetry is near 1, Vzz's sign and axis say little.", "The remaining notes are on the crystal's structure and ground state.", "The ground state's band edges weren't searched for again with spin–orbit coupling, so its gap with that may be too wide.", "In r²SCAN+rVV10, a gap as narrow as this crystal's is often half the real one, or less."]}, "run_times": {"this_property": ["r²SCAN+rVV10 single point with electric field gradients (28 atoms, 60 k-points): 26 s on 16 vCPUs (AMD EPYC).", "r²SCAN+rVV10 single point (28 atoms, 60 k-points): 32 s on 16 vCPUs (AMD EPYC).", "Together these used 15 vCPU-minutes."]}}